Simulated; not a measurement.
{"formula": "NiSbSe4", "space_group": "P2/m", "property": "orbital make-up of the electronic states", "method": {"name": "r²SCAN+rVV10, with Löwdin's projections of the states", "program": "our DFT code", "known_error": "In our tests on 61 crystals, our DFT code and VASP agreed within 0.05 eV on a centre and 1 point on a share nine times in ten, but another choice of orbitals often changes a share by 10 to 60% of itself, and typically moves a centre by 0.1 eV, or by 0.3 for an early metal's d and 0.7 for a metal's p."}, "notes": ["Our DFT code projects the states on free atoms' orbitals, made orthogonal by Löwdin's method, and our own script averages over energy, so counts and shares are approximate.", "A shell's centre is the mean energy of the middle 80% of its filled states, over all its element's atoms, and its marks are the means around their 10% and 90% points. Its count includes its share of the bonds, so a formally empty shell has one too.", "Energies are from the Fermi level, and states are counted down to −12 eV, or −17 for Sb 5s, Sb 5p and Se 4p. A shell may have gaps between its marks, so its centre is a mean and needn't be a level. Weight in a distant band can pull a mark far out, and the centre too.", "Densities of states are of both spins, and are converged to about 5%, except beside narrow peaks and in dips. Those at the Fermi level are averaged over about 0.1 eV, so beside a steep edge they take in its tail.", "The rest of the states lies in shells that aren't named, such as most elements' outer s, or in no orbital, as between the atoms. Most metals' empty p shells aren't projected on, so their neighbours' counts and shares take in part of that weight.", "These states are calculated without spin–orbit coupling, which would split Sb 5p and Se 4p.", "The remaining notes are on the crystal's structure and ground state.", "Without a U, r²SCAN+rVV10 can turn an insulating sulfide or selenide with moments into a metal, as r²SCAN did GaV₄S₈ in our tests, though most such metals had no gap in HSE06 either."], "caution": "The crystal's structure or ground state is in some doubt; see the notes after the results.", "structure": {"cell": {"a": 6.298, "b": 3.669, "c": 6.246, "beta": 108.14}, "sites": [["Ni", "1a", 0, 0, 0], ["Sb", "1e", 0.5, 0.5, 0], ["Se", "2m", 0.2227, 0, 0.7435], ["Se", "2n", 0.2117, 0.5, 0.2354]], "relaxed_in": "r²SCAN+rVV10", "starting_structure": "a calculated one from the Alexandria database"}, "values": {"filled_shells": {"Ni 3d": {"electrons_per_atom": 8.6, "centre_eV": -2.84, "lower_mark_eV": -4.3, "upper_mark_eV": -1.7}, "Sb 5s": {"electrons_per_atom": 1.6, "centre_eV": -10.15, "lower_mark_eV": -15.1, "upper_mark_eV": -4.6}, "Sb 5p": {"electrons_per_atom": 2.6, "centre_eV": null, "lower_mark_eV": null, "upper_mark_eV": -2.3}, "Se 4p": {"electrons_per_atom": 4.4, "centre_eV": -3.27, "lower_mark_eV": -6.1, "upper_mark_eV": -1.0}}, "states_at_the_fermi_level_per_eV_per_atom": 0.33, "mean_states_per_eV_per_atom_in_ranges_from_the_fermi_level": {"−1.5 to 0 eV": 0.47, "−0.3 to 0 eV": 0.25, "0 to 0.3 eV": 0.57, "0 to 1.5 eV": 0.56}, "shares_at_the_fermi_level_percent": {"Se 4p": 62, "Ni 3d": 25, "Sb 5s": 7, "Sb 5p": 2, "the rest": 4}, "states_at_the_fermi_level_per_eV_per_atom_of_its_element": {"Ni 3d": 0.49, "Sb 5s": 0.13, "Sb 5p": 0.044, "Se 4p": 0.3}}, "ground_state": {"method": "r²SCAN+rVV10", "program": "our DFT code", "energy_above_hull_meV_per_atom": 83, "magnetic_order": "antiferromagnetic", "kind_of_order_is_decided_in_this_method": false}, "notes_on_the_results": {"notes": ["Part of Sb 5p lies far down, among the s bands, which pull its lower mark down to −13.8 eV, and can pull its centre too, which comes out at −5.93 eV, so neither is given as a value.", "Within 1.5 eV of the Fermi level the density of states, per eV and atom and averaged over about 0.1 eV, is highest (0.76) at +1.05 eV. It stays above half of that from +0.03 to +1.28 eV. Within 1.5 eV of the Fermi level it is lowest (0.018) at the upper end of that range.", "The remaining notes are on the crystal's structure and ground state.", "The magnetic order is undecided, since the lowest states are too close to rank with confidence. DFT often gives a metal weak moments that the real one lacks, so this one's may not be real."]}, "run_times": {"this_property": ["Our DFT code, r²SCAN+rVV10 single point with density of states (12 atoms, 7×7×7 k-mesh, 13×13×13 k-mesh for the density of states, spin-polarised): 4.5 min on 16 vCPUs (Intel Xeon)."]}}